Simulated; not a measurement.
{"formula": "RaLa2CoS5", "space_group": "I4/mcm", "property": "relaxed structure and formation energy", "method": {"name": "r²SCAN", "program": "dft", "known_error": "On compounds other than oxides and halides in our tests, it missed measured formation enthalpies by 0.06 eV per atom and volumes by 1.6% on average."}, "notes": ["DFT took every step of the relaxation. No distortion of lower symmetry was looked for, except any that an order of spins or orbitals brings, so the crystal may be unstable against one.", "The values with spin–orbit coupling rest on a further run, with no atom moved and the spins started along c. All the others leave it out.", "The hull is built from a list of measured and predicted phases of these elements, in the same method. Most of those were relaxed by a learned potential and then loosely by DFT, which in a few left the potential's cell as it was.", "In our tests the cohesive energies of 22 transition metals missed by 0.4 eV per atom on average, and a compound carries its elements' errors in proportion.", "A label such as S1 counts that element's sites, in the structure's order.", "Our list of phases has no other structure of this formula, so none was compared.", "Nearly all the compounds of Ra from which the hull is built are copies of like elements' compounds, so a missing competing phase is likelier than usual.", "Radium has no stable isotope, so this crystal is radioactive.", "r²SCAN can choose the wrong magnetic order, or give one to a crystal that really has none."], "caution": "Some of these results are doubtful; see the notes after them.", "values": {"formation_energy_eV_per_atom": -2.066, "energy_above_hull_meV_per_atom": 0, "cohesive_energy_eV_per_atom": 5.27, "band_gap_eV": 1.22, "gap_is_direct": false, "least_direct_gap_eV": 1.39, "density_g_per_cm3": 5.44, "volume_Å3_per_atom": 24.55, "magnetic_order": "antiferromagnetic", "kind_of_order_is_decided_in_this_method": true, "net_moment_μB_per_formula_unit": 0.0, "formation_energy_with_spin_orbit_eV_per_atom": -2.065, "band_gap_with_spin_orbit_eV": 1.22, "dimensions_of_bonding": 3, "is_polar": false, "nearest_neighbours_Å": {"Co–S": 2.27, "La–S": 2.85, "Ra–S": 3.43}, "neighbours": {"Ra": "10 S (2 at 3.43 and 8 at 3.45 Å)", "La": "8 S (2 at 2.85, 2 at 3.00 and 4 at 3.11 Å) and 1 La at 3.75 Å", "Co": "4 S at 2.27 Å [CoS₄ tetrahedron, angles 93 to 118°]", "S1": "4 La at 3.00 Å and 2 Ra at 3.43 Å", "S2": "1 Co at 2.27 Å, 3 La (1 at 2.85 and 2 at 3.11 Å) and 2 Ra at 3.45 Å"}, "shortest_distances_of_other_pairs_Å": {"La–Co": 3.91}, "lowest_mixture_of_other_formulas": [{"formula": "RaLa2S4", "space_group": "Pnma", "share_of_atoms": 0.778, "formation_energy_eV_per_atom": -2.475, "structure_is_by_analogy": true}, {"formula": "CoS", "space_group": "F-43m", "share_of_atoms": 0.222, "formation_energy_eV_per_atom": -0.51, "structure_is_from": "our own calculations"}], "energy_above_that_mixture_meV_per_atom": -28}, "structure": {"cell": {"a": 8.029, "c": 13.708}, "sites": [["Ra", "4a", 0, 0, 0.25], ["La", "8h", 0.165, 0.665, 0], ["Co", "4b", 0, 0.5, 0.25], ["S", "4c", 0, 0, 0], ["S", "16l", 0.1449, 0.6449, 0.3639]], "relaxed_in": "r²SCAN", "before_relaxation": {"source": "a guess, made by putting other elements into another crystal's structure, with its cell estimated from like compounds, by learned potentials and a fit to DFT's volumes", "space_group": "I4/mcm", "cell": {"a": 8.074, "c": 13.577}, "sites": [["Ra", "4a", 0, 0, 0.25], ["La", "8h", 0.1639, 0.6639, 0], ["Co", "4b", 0, 0.5, 0.25], ["S", "4c", 0, 0, 0], ["S", "16l", 0.1471, 0.6471, 0.3626]]}}, "notes_on_the_results": {"notes": ["Through its 10 S, Ra shares faces with 8 La, edges with 4 Ra and 4 Co, and corners with 2 Ra and 8 La. Through its 8 S, La shares faces with 4 Ra and 5 La, edges with 2 Co, and corners with 4 Ra, 2 La and 2 Co. Through its 4 S, Co shares edges with 4 Ra and 4 La, and corners with 4 La.", "The formation energy is relative to bcc Ra, double hcp La, ferromagnetic fcc Co (lower in r²SCAN than its usual form) and orthorhombic S₈.", "The relaxed crystal is itself among the listed phases, one built by analogy with a form of BaLa₂CoS₅.", "The band gap is indirect, from a point near k = (0.27, 0.27, 0) to the zone-boundary point k = (0, 0, 1). The least direct gap lies at a point near k = (0.4, 0.4, 0). Here k is in the reciprocal axes of the conventional cell.", "Without a U, the gap in r²SCAN of a compound with moments on an open d shell can be several times too narrow."]}, "run_times": {"relaxation_and_ground_state": ["r²SCAN single point, 5 runs (18 atoms): from 33 s (75 k-points, light settings) to 1.8 min (75 k-points, spin-polarised, light settings) on 4 vCPUs (Intel Xeon), summing to 5.8 min.", "r²SCAN single point, 8 runs (spin-polarised): from 28 s to 66 s (both of those: 36 atoms, 32 k-points, light settings) on 16 vCPUs, summing to 5.6 min.", "r²SCAN relaxation (18 atoms, 75 k-points, spin-polarised, 5 steps): 87 s on 16 vCPUs (Intel Xeon).", "r²SCAN single point with band energies, 2 runs (18 atoms, 5×5×5 k-mesh, spin-polarised): 91 s (bands at 28 k-points) and 2.1 min (bands at 37 k-points) on 16 vCPUs (Intel Xeon).", "r²SCAN single point with band energies (18 atoms, 16 k-points, bands at 10 k-points, spin-polarised): 2.4 min on 4 vCPUs (Intel Xeon).", "r²SCAN+SOC single point with band energies (18 atoms, 16 k-points, bands at 10 k-points): 1.8 min on 16 vCPUs (Intel Xeon).", "Together these used 3.9 vCPU-hours."]}}